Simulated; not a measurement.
{"title": "On InF₃(01-12), one In atom takes 2 CF₃COO in exchange for the surface's halide", "sort": "ligand exchange", "process": "A model of a step in thermal atomic layer etching. Materials and reagents are varied systematically, so this pair needn't be a known or workable etch.", "surface": "InF₃(01-12). The reacting atom is one of the top In atoms, chosen for its low coordination. It starts with 6 F as neighbours, of which no F is terminal.", "notation": "Each energy is that of its equation's right side less the left, so it's negative where energy is released. What isn't in square brackets is a gas.", "series": [{"series": "On fluorides and fluorinated surfaces, a metal atom takes 2 CF₃COO in exchange for the surface's halide", "what_changes": "the surface", "here": "InF₃(01-12)"}, {"series": "On InF₃(01-12), one In atom takes 2 of an anionic ligand in exchange for the surface's halide", "what_changes": "the ligand", "here": "CF₃COO"}, {"series": "On InF₃(01-12), one In atom takes one CF₃COO after another", "what_changes": "their number", "here": 2}], "method": {"slab": "The slab was cut from the crystal, at r²SCAN+rVV10's lattice, as a stoichiometric and nonpolar one whose ending the learned potential PET-MAD chose. Both its sides were relaxed in r²SCAN+rVV10 before its lowest atoms were held. As it relaxed, the face rebuilt itself, so that its top octahedra share edges in pairs, and none has a terminal F. For this record DFT relaxed all but the 24 held atoms of the slab's 96 (In₂₄F₇₂), in a periodic cell of 11.46 by 11.74 Å at 61° (1.17 nm²) that is 30 Å high.", "dft": "Plane-wave PAW DFT in our DFT code, with a cutoff of 570 eV (around which the plane waves fade out), the Γ point alone, Gaussian smearing of 0.02 eV and a dipole correction. Each gas is one molecule in a box, at the same cutoff. Structures were converged on r²SCAN+rVV10's own forces, to 0.03 eV/Å unless a doubt says otherwise, by our optimiser, in which a learned potential only chooses the next point. Each energy is then a single point with a search for lower electronic states, magnetic ones included. The values in HSE06-D3(BJ), rev-vdW-DF2, RPBE and ωB97M-V are such single points on r²SCAN+rVV10's structures, and not those methods' own minima or saddles. RPBE has no dispersion term, so can put a state that dispersion binds, as it does a large adsorbed molecule, far too high. The values on a finer k-mesh are single points on the same structures.", "search": "Each changed surface was searched with the potential PET-MAD-S 1.6, learned from r²SCAN without spin, with D3(BJ) added, in 144 to 480 relaxations from random starts, short hot dynamics, ligands placed anew and hops of anions. Only forms in which every ligand is whole and bonded to the reacting atom, and no other metal atom has moved by over 1.6 Å, were counted. Those counts include a deeper search, from new starts and with more moves of anions, for the surface with 2 CF₃COO on its In atom and 2 F fewer and the surface without its In atom and 3 F. The vacancy was also searched without the limit on moves, which found nothing over 0.1 eV below the given form. More starts were then made from these states' forms and their relatives' (with other ligands, or more or fewer, on this slab or a like one), and most were first relaxed and ranked with a second learned potential. Such a start led DFT to the given form of [the surface without its In atom and 3 F]. This record's counts and times leave out that ranking, and the starts that weren't kept. Molecules' shapes and spins were searched with the learned potential OrbMol-v2. DFT relaxed the lowest one or few of each, and its own lowest is given. A lower form may exist.", "crystal": "The bulk crystal is InF₃ in the space group R-3c, relaxed in r²SCAN+rVV10, with a 5×5×5 mesh of k-points."}, "known_errors": ["This sort missed our check against the temperatures at which chlorosilanes and TiCl₄ begin to etch fluoride powders, which tests only an order. Over 17 cases, the energy of an atom's whole removal from one flat face in r²SCAN+rVV10 put 28 of 38 like pairs (74%) in the measured order, where the mark was 75% and chance gives 50%. Those cases rest on seven slabs, and no other ligand or sort of surface was tested.", "A search with twice the effort and another seed led DFT to a form of one of the changed surfaces over 0.1 eV lower in 11 of 46 repeated cases (by up to 1.33 eV). Those repeats were made without any deeper search. On halides, slabs with 1.5 to 2.1 times the atoms changed 12 cases' energies by 0.076 eV on average (2.1% of their mean size), and by at most 0.22. VASP, on the same structures and where it found the same total moments, changed 26 cases' energies by 0.035 eV on average (1.3% of their mean size), and by at most 0.18. A finer k-mesh changed 24 cases' energies by 0.007 eV on average (0.2% of their mean size), and by at most 0.08.", "With two or more ligands on the atom, one search alone can miss a far lower form. ", "Molecules and crystals passed our check of the changes between like cases, against measured or tabulated enthalpies, which include the vibrations that these energies lack. r²SCAN+rVV10's mean errors, with their shares of the enthalpies' mean size, were 0.17 eV (5%) for 19 sublimations of halides, 0.10 eV (9%) for 13 gaseous dimers and adducts, 0.31 eV (33%) for 9 gas reactions that each exchange two to four F for Cl (half of it from InF₃ alone) and 0.33 eV (35%) for 4 reactions that form gaseous acetylacetonates. In the first two groups its values mostly lie above the enthalpies. On r²SCAN+rVV10's structures the four shares were 4, 8, 50 and 52% in HSE06-D3(BJ); 11, 10, 39 and 46% in rev-vdW-DF2; 43, 42, 41 and 53% in RPBE; 4, 5, 35 and 24% in ωB97M-V.", "Energies are electronic ones, extrapolated to no smearing, with no zero-point, thermal or entropy terms and no spin–orbit coupling. They hold for this slab and coverage, and the slab's size wasn't varied for this case.", "These are differences between minima. No barrier was calculated, nor any decomposition of the ligands, and each gas is the one written molecule, though some would condense or form larger ones."], "values": [{"quantity": "energy to take up the last ligand from its acid", "definition": "[the surface with 1 CF₃COO on its In atom and 1 F fewer] + CF₃COOH → [the surface with 2 CF₃COO on its In atom and 2 F fewer] + HF", "eV": {"r²SCAN+rVV10": -0.11, "HSE06-D3(BJ)": 0.09, "rev-vdW-DF2": 0.06, "RPBE": 0.87, "ωB97M-V": -0.08, "r²SCAN+rVV10 on a finer k-mesh": -0.1}, "agreement": "The 4 methods with dispersion disagree on the sign, and span 0.20 eV, or 182% of r²SCAN+rVV10's value. RPBE, without dispersion, has the opposite sign to r²SCAN+rVV10."}, {"quantity": "energy for the atom to leave with its ligands", "definition": "[the surface with 2 CF₃COO on its In atom and 2 F fewer] → [the surface without its In atom and 3 F] + InF(CF₃COO)₂", "eV": {"r²SCAN+rVV10": 4.65, "HSE06-D3(BJ)": 4.12, "rev-vdW-DF2": 3.57, "RPBE": 1.34, "ωB97M-V": 4.53, "r²SCAN+rVV10 on a finer k-mesh": 4.65}, "agreement": "The 4 methods with dispersion agree on the sign, and span 1.08 eV, or 23% of r²SCAN+rVV10's value. RPBE, without dispersion, has the same sign as r²SCAN+rVV10."}, {"quantity": "energy for the atom to leave as its plain halide", "definition": "[the starting surface] → [the surface without its In atom and 3 F] + InF₃", "eV": {"r²SCAN+rVV10": 4.86, "HSE06-D3(BJ)": 4.41, "rev-vdW-DF2": 3.85, "RPBE": 2.49, "ωB97M-V": 4.68, "r²SCAN+rVV10 on a finer k-mesh": 4.87}, "agreement": "The 4 methods with dispersion agree on the sign, and span 1.01 eV, or 21% of r²SCAN+rVV10's value. RPBE, without dispersion, has the same sign as r²SCAN+rVV10."}, {"quantity": "energy of the whole removal from this site", "definition": "[the starting surface] + 2 CF₃COOH → [the surface without its In atom and 3 F] + InF(CF₃COO)₂ + 2 HF", "eV": {"r²SCAN+rVV10": 3.87, "HSE06-D3(BJ)": 3.5, "rev-vdW-DF2": 3.02, "RPBE": 1.92, "ωB97M-V": 3.76, "r²SCAN+rVV10 on a finer k-mesh": 3.88}, "agreement": "The 4 methods with dispersion agree on the sign, and span 0.85 eV, or 22% of r²SCAN+rVV10's value. RPBE, without dispersion, has the same sign as r²SCAN+rVV10."}, {"quantity": "energy of the whole removal from the bulk crystal", "definition": "[one In atom's share of the bulk crystal] + 2 CF₃COOH → InF(CF₃COO)₂ + 2 HF", "eV": {"r²SCAN+rVV10": 2.68, "HSE06-D3(BJ)": 2.42, "rev-vdW-DF2": 2.11, "RPBE": 1.38, "ωB97M-V": 2.59}, "agreement": "The 4 methods with dispersion agree on the sign, and span 0.57 eV, or 21% of r²SCAN+rVV10's value. RPBE, without dispersion, has the same sign as r²SCAN+rVV10."}], "notes": ["In the search for the surface with 2 CF₃COO on its In atom and 2 F fewer, the learned potential met a form 0.85 eV below its own lowest, in which a ligand was no longer bonded to the reacting atom, and which DFT didn't calculate. That form was passed over, so the state may be metastable."], "states": {"about": "All of these are r²SCAN+rVV10's, unless a key names another method. An atom's number is its place in the cell, and a bonded neighbour is any atom within about 1.3 times the sum of the covalent radii. A slab's gap and edges are those of the whole thin slab at its k-points, surface states and underside included, so they aren't the material's own. Where a molecule has no bound empty level, its LUMO is a state of its box. The dipole is the whole cell's, and is positive where its positive end is on top. Numbers differ from state to state. Positions are those of the reacting atom, its ligands and their bonded neighbours, or of the atoms around a vacancy, with the vacuum along +z.", "each": [{"state": "the starting surface", "formula": "In₂₄F₇₂", "bonded_neighbours_Å": {"In22": "F41 2.08, F42 2.08, F74 2.09, F86 2.09, F88 2.10, F91 2.13"}, "bonds_that_tie_it_to_the_surface_Å": {"In22": [2.08, 2.08, 2.09, 2.09, 2.1, 2.13]}, "bader_charges_e": {"In22": 2.23}, "gap_eV": {"r²SCAN+rVV10": 4.75, "HSE06-D3(BJ)": 6.19}, "band_edges_from_the_vacuum_eV": {"r²SCAN+rVV10": {"highest_filled": -9.62, "lowest_empty": -4.87}, "HSE06-D3(BJ)": {"highest_filled": -10.73, "lowest_empty": -4.55}}, "dipole_e_Å": -0.01, "positions_Å": "In22 2.01 -0.08 14.93; F41 0.46 1.10 15.64; F42 1.37 0.62 13.08; F74 3.32 1.38 15.64; F86 3.42 -1.03 13.72; F88 0.45 -1.48 14.90; F91 3.22 -1.28 16.20"}, {"state": "the surface with 1 CF₃COO on its In atom and 1 F fewer", "formula": "In₂₄C₂O₂F₇₄", "bonded_neighbours_Å": {"In22": "F41 2.06, F90 2.06, F42 2.07, F87 2.10, F74 2.12, O96 2.14"}, "bonds_that_tie_it_to_the_surface_Å": {"In22": [2.06, 2.06, 2.07, 2.1, 2.12]}, "ligands'_bonds_to_metal_atoms_Å": ["CF₃COO: O96–In22 2.14, O102–In24 2.13"], "rise_from_its_starting_place_Å": 0.04, "bader_charges_e": {"In22": 2.22, "O96": -1.23, "O102": -1.23, "sum over the ligands": -0.68}, "gap_eV": {"r²SCAN+rVV10": 3.88, "HSE06-D3(BJ)": 5.09}, "dipole_e_Å": -0.19}, {"state": "the surface with 2 CF₃COO on its In atom and 2 F fewer", "formula": "In₂₄C₄O₄F₇₆", "other_starts_relaxed_by_dft_lie_higher_by_eV": [0.04, 0.06, 0.14], "bonded_neighbours_Å": {"In22": "F86 2.06, F42 2.07, F74 2.07, F41 2.07, O95 2.15, O102 2.16"}, "bonds_that_tie_it_to_the_surface_Å": {"In22": [2.06, 2.07, 2.07, 2.07]}, "ligands'_bonds_to_metal_atoms_Å": ["CF₃COO: O95–In22 2.15, O101–In24 2.14", "CF₃COO: O102–In20 2.59, O102–In22 2.16, O108–In20 2.20"], "rise_from_its_starting_place_Å": 0.05, "bader_charges_e": {"In22": 2.21, "O95": -1.24, "O101": -1.24, "O102": -1.26, "O108": -1.18, "sum over the ligands": -1.37}, "gap_eV": {"r²SCAN+rVV10": 3.89, "HSE06-D3(BJ)": 5.11}, "band_edges_from_the_vacuum_eV": {"r²SCAN+rVV10": {"highest_filled": -8.95, "lowest_empty": -5.06}, "HSE06-D3(BJ)": {"highest_filled": -9.87, "lowest_empty": -4.76}}, "dipole_e_Å": -0.18, "positions_Å": "In20 5.02 2.66 15.02; In22 1.70 -0.22 14.99; In24 4.57 -2.58 14.92; F41 0.00 0.85 15.48; F42 1.43 0.60 13.11; F74 3.46 -0.98 14.21; F86 0.36 -1.71 14.54; O95 2.04 -1.22 16.86; C96 3.07 -1.70 17.39; C97 2.90 -2.22 18.84; F98 2.86 -3.56 18.79; F99 3.94 -1.86 19.60; F100 1.78 -1.79 19.40; O101 4.22 -1.85 16.90; O102 2.93 1.36 15.80; C103 3.18 1.94 16.90; C104 2.31 1.73 18.16; F105 2.97 0.85 18.95; F106 2.17 2.86 18.83; F107 1.11 1.23 17.89; O108 4.15 2.70 17.03"}, {"state": "CF₃COOH", "formula": "C₂HO₂F₃", "bonded_neighbours_Å": {"H1": "O2 0.97"}, "bader_charges_e": {"H1": 0.61, "O8": -1.18}}, {"state": "HF", "formula": "HF", "bonded_neighbours_Å": {"H1": "F2 0.92"}, "bader_charges_e": {"H1": 0.72, "F2": -0.72}}, {"state": "the surface without its In atom and 3 F", "formula": "In₂₃F₆₉", "other_starts_relaxed_by_dft_lie_higher_by_eV": [0.22, 0.49, 0.71, 0.75], "bonded_neighbours_Å": {"F41": "In21 2.05, In8 2.10", "In21": "F40 1.93, F34 2.05, F41 2.05, F81 2.09, F69 2.09", "F40": "In21 1.93", "F84": "In9 2.07, In23 2.17", "F72": "In20 2.10, In17 2.14", "In23": "F59 2.07, F75 2.09, F68 2.10, F87 2.10, F74 2.15, F84 2.17", "F87": "In23 2.10, In9 2.14", "In9": "F84 2.07, F77 2.09, F82 2.10, F88 2.10, F43 2.10, F87 2.14"}, "gap_eV": {"r²SCAN+rVV10": 3.93, "HSE06-D3(BJ)": 5.39}, "dipole_e_Å": -0.36, "positions_Å": "In9 -5.19 -0.58 14.92; In21 -0.12 1.24 14.42; In23 -7.16 -3.26 14.96; F40 -0.06 1.31 16.34; F41 1.30 0.51 13.12; F72 3.00 3.24 15.85; F84 -6.94 -1.30 14.07; F87 -6.02 -2.05 16.24"}, {"state": "InF(CF₃COO)₂", "formula": "InC₄O₄F₇", "bonded_neighbours_Å": {"In1": "F2 1.93, O16 2.20, O9 2.20, O3 2.21, O10 2.21, C11 2.51, C4 2.51"}, "bader_charges_e": {"In1": 1.99, "F2": -0.7, "O3": -1.19, "O9": -1.19, "O10": -1.19, "O16": -1.19}, "homo_lumo_gap_eV": {"r²SCAN+rVV10": 5.54, "HSE06-D3(BJ)": 6.79}, "positions_Å": "In1 7.94 9.97 9.30; F2 6.34 10.46 8.34; O3 8.83 11.64 10.46; C4 8.41 11.09 11.51; C5 8.71 11.74 12.87; F6 7.64 11.70 13.66; F7 9.11 13.00 12.74; F8 9.69 11.04 13.46; O9 7.77 10.00 11.50; O10 8.53 7.86 9.05; C11 9.47 8.24 8.31; C12 10.40 7.21 7.65; F13 10.10 7.12 6.35; F14 10.26 6.01 8.20; F15 11.68 7.59 7.77; O16 9.68 9.46 8.07"}, {"state": "InF₃", "formula": "InF₃", "bonded_neighbours_Å": {"In1": "F4 1.92, F3 1.92, F2 1.92"}, "bader_charges_e": {"In1": 2.05, "F4": -0.68}}]}, "run_times": ["r²SCAN+rVV10 relaxation in our DFT code, with the learned potential PET-MAD choosing the steps, 16 runs (92 to 108 atoms): 27 to 169 s each on 16 vCPUs (AMD EPYC, AMD EPYC 9755, Intel Xeon).", "r²SCAN+rVV10 single point in our DFT code, with a search for lower electronic states, 21 runs (92 to 108 atoms): 34 to 381 s each on 16 vCPUs (AMD EPYC, AMD EPYC 9755, Intel Xeon, Intel Xeon 6975P-C).", "search for low forms with the learned potential PET-MAD and D3(BJ), 7 runs (92 to 108 atoms): 990 to 3,167 s each on 16 vCPUs (AMD EPYC, Intel Xeon).", "search for low forms with the learned potential PET-MAD and D3(BJ) (96 atoms): 1,426 s on 32 vCPUs (AMD EPYC).", "rev-vdW-DF2 single point in our DFT code, with a search for lower electronic states, 5 runs (92 to 108 atoms): 29 to 76 s each on 16 vCPUs (AMD EPYC, AMD EPYC 9755, Intel Xeon, Intel Xeon 6975P-C).", "RPBE single point in our DFT code, with a search for lower electronic states, 5 runs (92 to 108 atoms): 19 to 54 s each on 16 vCPUs (AMD EPYC, AMD EPYC 9755, Intel Xeon 6975P-C).", "HSE06-D3(BJ) single point in our DFT code, with a search for lower electronic states, 2 runs (92 to 96 atoms): 15 s each on one H200.", "ωB97M-V single point in our DFT code, with a search for lower electronic states, 2 runs (92 to 96 atoms): 20 to 52 s each on one H200.", "HSE06-D3(BJ) single point in our DFT code, with a search for lower electronic states, 3 runs (92 to 108 atoms): 12 to 13 s each on one H100.", "ωB97M-V single point in our DFT code, with a search for lower electronic states, 3 runs (92 to 108 atoms): 25 to 29 s each on one H100.", "search for a molecule's low forms with the learned potential OrbMol-v2, 4 runs (2 to 16 atoms): 16 to 68 s each on 8 vCPUs (AMD EPYC).", "r²SCAN+rVV10 relaxation of a molecule in our DFT code, with the learned potential OrbMol-v2 choosing the steps, 4 runs (2 to 16 atoms): 12 to 90 s each on 16 vCPUs (AMD EPYC, Intel Xeon).", "r²SCAN+rVV10 single point of a molecule in our DFT code, with a search for lower electronic states, 6 runs (2 to 8 atoms): 27 to 46 s each on 8 vCPUs (AMD EPYC, Intel Xeon).", "rev-vdW-DF2 single point of a molecule in our DFT code, with a search for lower electronic states, 3 runs (2 to 8 atoms): 18 to 27 s each on 8 vCPUs (AMD EPYC).", "RPBE single point of a molecule in our DFT code, with a search for lower electronic states, 3 runs (2 to 8 atoms): 9 to 14 s each on 8 vCPUs (AMD EPYC).", "HSE06-D3(BJ) single point of a molecule in our DFT code, with a search for lower electronic states (8 atoms): 15 s on one H200.", "ωB97M-V single point of a molecule in our DFT code, with a search for lower electronic states (8 atoms): 19 s on one H200.", "HSE06-D3(BJ) single point of a molecule in our DFT code, with a search for lower electronic states, 2 runs (2 to 4 atoms): 19 to 23 s each on 8 vCPUs (AMD EPYC).", "ωB97M-V single point of a molecule in our DFT code, with a search for lower electronic states, 2 runs (2 to 4 atoms): 58 to 66 s each on 8 vCPUs (AMD EPYC).", "r²SCAN+rVV10 single point of a molecule in our DFT code, with a search for lower electronic states, 2 runs (16 atoms): 57 to 67 s each on 16 vCPUs (AMD EPYC, Intel Xeon).", "rev-vdW-DF2 single point of a molecule in our DFT code, with a search for lower electronic states (16 atoms): 28 s on 16 vCPUs (AMD EPYC).", "RPBE single point of a molecule in our DFT code, with a search for lower electronic states (16 atoms): 18 s on 16 vCPUs (AMD EPYC).", "HSE06-D3(BJ) single point of a molecule in our DFT code, with a search for lower electronic states (16 atoms): 12 s on one H100.", "ωB97M-V single point of a molecule in our DFT code, with a search for lower electronic states (16 atoms): 19 s on one H100.", "r²SCAN+rVV10 single point of the bulk crystal in our DFT code, with a search for lower electronic states (8 atoms): 4 s on 16 vCPUs (AMD EPYC).", "rev-vdW-DF2 single point of the bulk crystal in our DFT code, with a search for lower electronic states (8 atoms): 5 s on 16 vCPUs (AMD EPYC).", "RPBE single point of the bulk crystal in our DFT code, with a search for lower electronic states (8 atoms): 4 s on 16 vCPUs (AMD EPYC).", "HSE06-D3(BJ) single point of the bulk crystal in our DFT code, with a search for lower electronic states (8 atoms): 83 s on 16 vCPUs (AMD EPYC).", "ωB97M-V single point of the bulk crystal in our DFT code, with a search for lower electronic states (8 atoms): 22 s on one H200."]}